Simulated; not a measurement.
{"formula": "Y3Mg3Pd2Ag", "space_group": "P-62m", "property": "orbital make-up of the electronic states", "method": {"name": "r²SCAN, with Löwdin's projections of the states", "program": "our DFT code", "known_error": "In our tests on 61 crystals, our DFT code and VASP agreed within 0.05 eV on a centre and 1 point on a share nine times in ten, but another choice of orbitals often changes a share by 10 to 60% of itself, and typically moves a centre by 0.1 eV, or by 0.3 for an early metal's d and 0.7 for a metal's p."}, "notes": ["Our DFT code projects the states on free atoms' orbitals, made orthogonal by Löwdin's method, and our own script averages over energy, so counts and shares are approximate.", "A shell's centre is the mean energy of the middle 80% of its filled states, over all its element's atoms, and its marks are the means around their 10% and 90% points. Its count includes its share of the bonds, so a formally empty shell has one too.", "Energies are from the Fermi level, and states are counted down to −12 eV, or −17 for Y 4d. A shell may have gaps between its marks, so its centre is a mean and needn't be a level. Weight in a distant band can pull a mark far out, and the centre too.", "Densities of states are of both spins, and are converged to about 5%, except beside narrow peaks and in dips. Those at the Fermi level are averaged over about 0.1 eV, so beside a steep edge they take in its tail.", "The d shell of Y is wide enough to take in part of the neighbours' states, so its weight in the filled states and at the Fermi level can be too high."], "caution": "Some of these results are doubtful; see the notes after them.", "values": {"filled_shells": {"Y 4d": {"electrons_per_atom": 2.2, "centre_eV": -1.86, "lower_mark_eV": -4.1, "upper_mark_eV": -0.2}, "Pd 4d": {"electrons_per_atom": 9.4, "centre_eV": -3.4, "lower_mark_eV": -3.8, "upper_mark_eV": -2.7}, "Ag 4d": {"electrons_per_atom": 9.8, "centre_eV": -5.58, "lower_mark_eV": -5.8, "upper_mark_eV": -5.3}}, "states_at_the_fermi_level_per_eV_per_atom": 0.8, "mean_states_per_eV_per_atom_in_ranges_from_the_fermi_level": {"−1.5 to 0 eV": 0.47, "−0.3 to 0 eV": 0.73, "0 to 0.3 eV": 0.77, "0 to 1.5 eV": 0.64}, "shares_at_the_fermi_level_percent": {"Y 4d": 55, "Pd 4d": 4, "Ag 4d": 1, "the rest": 40}, "states_at_the_fermi_level_per_eV_per_atom_of_its_element": {"Y 4d": 1.32, "Pd 4d": 0.13, "Ag 4d": 0.049}}, "structure": {"cell": {"a": 7.564, "c": 4.027}, "sites": [["Y", "3f", 0.4182, 0, 0], ["Mg", "3g", 0.7503, 0, 0.5], ["Pd", "2d", "1/3", "2/3", 0.5], ["Ag", "1a", 0, 0, 0]], "relaxed_in": "r²SCAN", "starting_structure": "a calculated one from the Open Quantum Materials Database"}, "ground_state": {"method": "r²SCAN", "program": "our DFT code", "energy_above_hull_meV_per_atom": 4, "magnetic_order": "none"}, "notes_on_the_results": {"notes": ["Within 1.5 eV of the Fermi level the density of states, per eV and atom and averaged over about 0.1 eV, is highest (0.82) at +0.05 eV. Within 1.5 eV of the Fermi level it is lowest (0.21) at −1.05 eV.", "The rest of the states lies in shells that aren't named, such as most elements' outer s, or in no orbital, as between the atoms. At the Fermi level it is so large that the named shells are a poor description. Most metals' empty p shells aren't projected on, so their neighbours' counts and shares take in part of that weight."]}, "run_times": {"this_property": ["Our DFT code, r²SCAN single point with density of states (9 atoms, 324 k-points, 1,600-point k-mesh for the density of states): 25 s on 16 vCPUs (AMD EPYC)."]}}